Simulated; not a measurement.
{"formula": "YRhIr2B", "space_group": "P4/mmm", "property": "relaxed structure and formation energy", "method": {"name": "r²SCAN", "program": "our DFT code", "known_error": "On alloys and other crystals with few anions or none in our tests, it missed measured formation enthalpies by 0.05 eV per atom and volumes by 1.5% on average. Its competing phases and elements may have used any of our builds. Put on one zero, their energies agreed within 0.13 meV per atom in nine of ten, but about one magnetic run in fifty ended in another state."}, "notes": ["A learned potential took the relaxation's first steps, and DFT finished it. No distortion of lower symmetry was looked for, except any that an order of spins or orbitals brings, so the crystal may be unstable against one.", "The values with spin–orbit coupling rest on a further run, with no atom moved. All the others leave it out. In our tests on six compounds, our DFT code and VASP differed by 0.01 eV per atom on average in the coupling's effect on the formation energy.", "The hull is built from a list of measured and predicted phases of these elements, in the same method. Most of those were relaxed by a learned potential and then loosely by DFT, which in a few left the potential's cell as it was.", "In our tests the cohesive energies of 22 transition metals missed by 0.4 eV per atom on average, and a compound carries its elements' errors in proportion.", "The states at the Fermi level are averaged over about 0.1 eV.", "The formation energy is relative to hcp Y (ferromagnetic in r²SCAN, unlike the real metal; the moments lower that metal by about 40 meV per Y atom), fcc Rh, fcc Ir and α-rhombohedral B.", "Our list of phases has no other structure of this formula, so none was compared."], "structure": {"cell": {"a": 4.178, "c": 4.22}, "sites": [["Y", "1a", 0, 0, 0], ["Rh", "1c", 0.5, 0.5, 0], ["Ir", "2e", 0, 0.5, 0.5], ["B", "1d", 0.5, 0.5, 0.5]], "relaxed_in": "r²SCAN", "before_relaxation": {"source": "a calculated one from the Alexandria database", "space_group": "P4/mmm", "cell": {"a": 4.213, "c": 4.253}, "sites": [["Y", "1a", 0, 0, 0], ["Rh", "1c", 0.5, 0.5, 0], ["Ir", "2e", 0, 0.5, 0.5], ["B", "1d", 0.5, 0.5, 0.5]]}}, "values": {"formation_energy_eV_per_atom": -0.755, "energy_above_hull_meV_per_atom": 10, "cohesive_energy_eV_per_atom": 6.76, "band_gap_eV": 0.0, "states_at_fermi_level_per_eV_per_atom": 0.58, "unenhanced_sommerfeld_coefficient_mJ_per_K2_per_mol_of_atoms": 1.36, "density_g_per_cm3": 13.23, "volume_Å3_per_atom": 14.74, "magnetic_order": "none", "formation_energy_with_spin_orbit_eV_per_atom": -0.731, "band_gap_with_spin_orbit_eV": 0.0, "states_at_fermi_level_with_spin_orbit_per_eV_per_atom": 0.59, "dimensions_of_bonding": 3, "is_polar": false, "nearest_neighbours_Å": {"Ir–B": 2.09, "Rh–B": 2.11, "Y–Rh": 2.95}, "neighbours": {"Y": "4 Rh at 2.95 Å and 8 Ir at 2.97 Å [cuboctahedron]", "Rh": "2 B at 2.11 Å (180° apart), 4 Y at 2.95 Å and 8 Ir at 2.97 Å", "Ir": "2 B at 2.09 Å (180° apart), 4 Ir at 2.95 Å, 4 Y at 2.97 Å and 4 Rh at 2.97 Å", "B": "4 Ir at 2.09 Å and 2 Rh at 2.11 Å [BIr₄Rh₂ octahedron]"}, "lowest_mixture_of_other_formulas": [{"formula": "Y2Ir5B2", "space_group": "R-3m", "share_of_atoms": 0.6, "formation_energy_eV_per_atom": -0.815, "structure_is_by_analogy": true}, {"formula": "YRh3B", "space_group": "Pm-3m", "share_of_atoms": 0.333, "formation_energy_eV_per_atom": -0.828, "structure_is_from": "the Materials Project"}, {"formula": "Ir", "share_of_atoms": 0.067}], "energy_above_that_mixture_meV_per_atom": 10}, "notes_on_the_results": {"notes": ["No lower state came from starting with parallel or opposed spins."]}, "run_times": {"relaxation_and_ground_state": ["The learned potential PET-MAD, first guess at the structure, which DFT may not use (5 atoms): 11 s on 4 vCPUs (AMD EPYC).", "Our DFT code, r²SCAN single point, 10 runs: from 5 s (5 atoms, 432 k-points, light settings) to 16 s (10 atoms, 216 k-points, spin-polarised, light settings) on 4 vCPUs (AMD EPYC), summing to 1.7 min.", "Our DFT code, r²SCAN relaxation (5 atoms, 490 k-points, 5 steps): 10 s on 4 vCPUs (AMD EPYC).", "Our DFT code, r²SCAN single point with band energies (5 atoms, 588 k-points, bands at 270 k-points): 11 s on 4 vCPUs (AMD EPYC).", "Our DFT code, r²SCAN single point with density of states (5 atoms, 250 k-points, 2,000-point k-mesh for the density of states): 10 s on 4 vCPUs (AMD EPYC).", "Our DFT code, r²SCAN+SOC single point with density of states (5 atoms, 250 k-points, 2,000-point k-mesh for the density of states): 11 s on 16 vCPUs (AMD EPYC).", "Together these used 12 vCPU-minutes."]}}